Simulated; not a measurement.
{"formula": "CsUO3", "space_group": "Pm-3m", "property": "Bader charges", "method": {"name": "r²SCAN+U (U = 1 eV on uranium), with Bader's analysis of the density", "program": "our DFT code", "known_error": "In our tests on over 100 crystals, our DFT code's and VASP's mean charges of an element differed by 0.01 e in the median, and by about 0.3 e at most, in perchlorates, where our DFT code's match a calculation with all the electrons."}, "notes": ["A Bader charge is not an oxidation state: in a salt it's usually smaller, and in an alloy it also counts how the atoms share the space.", "Our own script averages the atoms' charges, and gives any maximum of the density on a bond between two like atoms of a non-metal or metalloid to those atoms.", "The values leave out spin–orbit coupling.", "The remaining notes are on the crystal's structure and ground state.", "The ground state's moments on uranium are the spins alone, without the orbital moments that spin–orbit coupling brings. The real moments on uranium, and their order, may be quite different, or they may vanish.", "In our tests on UO₂, CeO₂ and CeF₃, the gap in r²SCAN+U was about 1 to 3 eV too narrow (against the measured gaps in Chen and Kaltsoyannis, J. Phys. Chem. C 126, 11426, 2022; Lukens et al., Chemical Science, 2023; and Itoh et al., Journal of Luminescence, 2009).", "With spin–orbit coupling a gap in r²SCAN+U is usually too narrow, so it needn't be nearer the real one than the gap without.", "r²SCAN+U can choose the wrong magnetic order, or give one to a crystal that really has none."], "values": {"mean_charges_e": {"Cs": 0.82, "U": 2.83, "O": -1.22}, "mean_basin_volumes_Å3": {"Cs": 27.4, "U": 15.5, "O": 13.9}}, "structure": {"cell": {"a": 4.39}, "sites": [["Cs", "1a", 0, 0, 0], ["U", "1b", 0.5, 0.5, 0.5], ["O", "3c", 0, 0.5, 0.5]], "relaxed_in": "r²SCAN+U (U = 1 eV on uranium)", "starting_structure": "a calculated one from the Materials Project"}, "ground_state": {"method": "r²SCAN+U", "program": "our DFT code", "energy_above_hull_meV_per_atom": 0, "magnetic_order": "antiferromagnetic"}, "run_times": {"this_property": ["Our DFT code, r²SCAN+U single point with Bader charges (10 atoms, 6×6×6 k-mesh, spin-polarised): 29 s on 4 vCPUs (Intel Xeon)."]}}